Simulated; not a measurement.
{"property": "binding energies and charge levels of a defect pair", "host": "germanium", "formula": "Ge", "space_group": "Fd-3m", "defect": "C on a site of Ge next to an interstitial H", "symbol": "C_Ge–H_i", "method": "The defects' values and the gaps are calculated by DFT, and not measured. The main ones are the hybrid HSE06's, with r²SCAN's beside them where those were obtained. The program is the DFT code, a plane-wave PAW code, at 420 eV, with one mean-value k-point in each supercell. In every functional the cell is held at r²SCAN's lattice, and the host's sites and the distances between them are r²SCAN's. At each charge r²SCAN relaxed many starts in the small cell (sites, bonds made or broken, spins and random moves), and the best of those in the main cell. HSE06 then relaxed the best few at the charges that might be stable, with further starts where a carrier might settle on one atom. In the main cell the lowest states' energies add r²SCAN's change from that k-point to a 2×2×2 mesh. Charged cells have Kumagai and Oba's correction (Phys. Rev. B 89, 195205), by our own code, with the static permittivity. Band edges are the perfect crystal's in the same functional, a hybrid's from a coarse mesh plus r²SCAN's change to a fine one, and they aren't shifted to the measured gap. As a check of the size, r²SCAN's lowest structures were relaxed again in the large cell. There is no spin–orbit coupling, dispersion term or vibrational energy. Each run's spin is collinear and fixed. Open shells with no net spin were tried only on dangling bonds in a covalent crystal, or where some moments had turned over by themselves. Holes on separate anions were mostly tried only with parallel spins, so their net spin is undecided.", "known_error": "Against 60 measured levels of pairs, most of them in Si and none a deep one in an oxide, this method's HSE06 missed by 0.09 eV on average and by at most 0.42, so close levels or spins may be in the wrong order, and 14 of the 60 came out metastable or at or beyond a band's edge. Against 18 measured binding energies HSE06 missed by 0.21 eV on average and by at most 0.74, nearly always binding too strongly. Other functionals' values weren't checked against measurements. Levels in wide-gap oxides and nitrides are probably less sure, since they move with the share of exact exchange. The large cell moved about 95% of r²SCAN's levels and bindings by 0.09 eV or less, though it tends to move a layered host's further. Searching 61 defects again, with three times the random moves, found a lower state in HSE06 for 5 of them, by 0.2 to 0.5 eV, and at 7 of 183 stable charges.", "definitions": "The two parts are nearest neighbours of their kinds of site, and an interstitial lies beside its partner or on an atom beside it. A binding energy is the separate parts' energy less the pair's, so it's positive where they attract. At a fixed charge the parts share it in the cheapest way that their counted states allow, which may leave a hole (h⁺) or an electron (e⁻) to the crystal. At a given Fermi level each has its own stable charge, and electrons come and go at that level. A neutral defect is the lowest of its neutral state and its charged ones with their carriers given to the crystal, at the band's edge or self-trapped. Each charge has the lowest sites, shape and spin that were found for it, so a level may join states on unlike sites. Levels are thermodynamic. Stable charges, structures and unlabelled values are HSE06's. A level at or just beyond an edge is of a localised state, and may lie inside the real gap, above all where HSE06's is too narrow. Another functional's values are for the same charges, from its own valence band, and may lie outside its own gap. They're left out where no such state was obtained in it, or its lowest isn't counted. A state isn't counted if a carrier has over 30% of its weight spread on the far half of the atoms, so shallow, hydrogen-like levels are missing, and such a donor or acceptor shows as charged across the gap. Nor is one in which the host breaks down at an extreme charge, by joining its anions with more holes than the parts bring or by further atoms leaving their sites, though most that have a milder charge's shape do count, as do most pairs with v_O at +2. Such states weren't searched in full. A state's energy is its cell's less the perfect cell's, with its electrons exchanged at the valence band's top and no reservoir for its atoms. Its nearest atoms are in Å from its middle. An atom's moment is the spin in its share of the cell, which can be a neighbour's dangling bond's. A small v is a vacancy.", "notes_with_values_in_HSE06_unless_they_name_another_method": [], "band_gap_eV": {"HSE06": 0.75, "r2SCAN": 0.35}, "binding_energies": {"at_fixed_charge": [{"reaction": "C_Ge(0) + H_i(0) → C_Ge–H_i(0)", "binding_eV": {"HSE06": 1.58}}, {"reaction": "C_Ge(0) + H_i(-1) → C_Ge–H_i(-1)", "binding_eV": {"HSE06": 1.33, "r2SCAN": 1.31, "r2SCAN_in_the_large_cell": 1.29}}], "by_fermi_level_in_HSE06": [{"fermi_level": "the valence band's top", "reaction": "C_Ge(0) + H_i(+1) + e⁻ → C_Ge–H_i(0)", "binding_eV": {"HSE06": 0.91}}, {"fermi_level": "mid-gap", "reaction": "C_Ge(0) + H_i(+1) + e⁻ → C_Ge–H_i(0)", "binding_eV": {"HSE06": 1.28}}, {"fermi_level": "the conduction band's bottom", "reaction": "C_Ge(0) + H_i(-1) → C_Ge–H_i(-1)", "binding_eV": {"HSE06": 1.33}}], "between_neutral_defects_in_HSE06": {"binding_eV": {"HSE06": 1.58}, "with_their_carriers_in_the_crystal": []}}, "stable_charges_in_HSE06": [0, -1], "charge_transition_levels": [{"transition": "(0/-1)", "above_valence_band_eV": {"HSE06": 0.47, "r2SCAN": 0.33, "r2SCAN_in_the_large_cell": 0.34}, "below_conduction_band_in_HSE06_eV": 0.28}], "levels_at_or_just_beyond_an_edge_in_HSE06": [{"transition": "(+1/0)", "above_valence_band_eV": {"HSE06": 0.01, "r2SCAN": -0.15, "r2SCAN_in_the_large_cell": -0.12}, "below_conduction_band_in_HSE06_eV": 0.74}], "parts_alone": {"C_Ge": {"stable_charges_in_HSE06": [0], "charge_transition_levels": []}, "H_i": {"stable_charges_in_HSE06": [1, -1], "charge_transition_levels": [{"transition": "(+1/-1)", "above_valence_band_eV": {"HSE06": 0.45, "r2SCAN": 0.28, "r2SCAN_in_the_large_cell": 0.29}, "below_conduction_band_in_HSE06_eV": 0.3}], "levels_of_metastable_charges_between": [{"transition": "(+1/0)", "above_valence_band_eV": {"HSE06": 0.67}, "below_conduction_band_in_HSE06_eV": 0.08}, {"transition": "(0/-1)", "above_valence_band_eV": {"HSE06": 0.23}, "below_conduction_band_in_HSE06_eV": 0.52}]}}, "states": [{"method": "HSE06, with r²SCAN's change to the finer mesh in its energy", "charge": 1, "stable_for_fermi_levels_eV": null, "net_spin_μB": 0, "structure": "One H lies between the sites, with 1 C at 1.10 Å and 4 Ge at 2.30 to 2.55 Å. One C lies 0.39 Å from a 4-fold site of Ge, with 1 H at 1.10 Å and 3 Ge at 2.06 to 2.07 Å. Those two atoms are 1.10 Å apart.", "energy_eV": {"HSE06": 4031.795}, "of_which_Kumagai_Oba_correction_eV": 0.031}, {"method": "HSE06, with r²SCAN's change to the finer mesh in its energy", "charge": 0, "stable_for_fermi_levels_eV": [0.01, 0.47], "net_spin_μB": 1, "structure": "One H lies between the sites, with 1 C at 1.11 Å and 4 Ge at 2.18 to 2.52 Å. One C lies 0.47 Å from a 4-fold site of Ge, with 1 H at 1.11 Å and 3 Ge at 2.05 Å. Those two atoms are 1.11 Å apart. Its largest moments, in μB, are 0.44 on Ge and 0.14 on H.", "energy_eV": {"HSE06": 4031.802}, "of_which_Kumagai_Oba_correction_eV": 0, "nearest_atoms": ["H -0.32 -0.32 -0.32", "C 0.32 0.32 0.32", "Ge -1.07 1.39 1.38", "Ge 1.38 -1.07 1.38", "Ge 1.38 1.38 -1.08", "Ge -1.58 -1.57 -1.59"], "next_state_found": {"method": "HSE06", "higher_by_eV": {"HSE06": 0.36}, "net_spin_μB": 1, "structure": "One H lies between the sites, with 1 C at 1.10 Å and 6 Ge at 2.38 to 2.66 Å. One C lies 0.95 Å from a 4-fold site of Ge, with 1 H at 1.10 Å and 3 Ge at 2.06 Å. Those two atoms are 1.10 Å apart. Its largest moments, in μB, are 0.48 on Ge."}}, {"method": "HSE06, with r²SCAN's change to the finer mesh in its energy", "charge": -1, "stable_for_fermi_levels_eV": [0.47, 0.75], "net_spin_μB": 0, "structure": "One C lies between the sites, with 1 H at 1.10 Å and 3 Ge at 2.04 to 2.05 Å. One H lies between the sites, with 1 C at 1.10 Å and 6 Ge at 2.41 to 2.62 Å. A 4-fold site of Ge is empty, 1.04 Å from the C and 2.14 Å from the H. Those two atoms are 1.10 Å apart.", "energy_eV": {"HSE06": 4032.274}, "of_which_Kumagai_Oba_correction_eV": 0.1, "nearest_atoms": ["C 0.01 0.01 0.01", "H -0.62 -0.62 -0.62", "Ge 1.78 -0.72 -0.71", "Ge -0.72 1.78 -0.71", "Ge -0.71 -0.71 1.79", "Ge 1.84 1.84 1.86", "Ge 0.62 -2.26 -2.25", "Ge -2.26 0.62 -2.25", "Ge -2.25 -2.25 0.63", "Ge -0.83 -0.83 -3.65", "Ge -3.65 -0.83 -0.82", "Ge -0.83 -3.65 -0.82"], "next_state_found": {"method": "HSE06, with r²SCAN's change to the finer mesh in its energy", "higher_by_eV": {"HSE06": 0.11}, "net_spin_μB": 0, "structure": "One C lies 0.63 Å from a 4-fold site of Ge, with 1 H at 1.10 Å and 3 Ge at 2.03 to 2.04 Å. One H lies between the sites, with 1 C at 1.10 Å and 3 Ge at 2.05 to 2.46 Å. Those two atoms are 1.10 Å apart."}}], "search": {"charges_tried": [-3, -2, -1, 0, 1, 2, 3], "r2SCAN_relaxations_in_the_small_cell": 382, "r2SCAN_relaxations_in_the_main_cell": 26, "HSE06_relaxations": 6}, "host_crystal": {"lattice": "relaxed in r²SCAN", "primitive_cell_Å": ["0.0000 2.8377 -2.8377", "-2.8373 -2.8377 0.0000", "0.0000 2.8377 2.8377"], "atoms_Å": ["Ge -2.1280 0.7094 -2.1283", "Ge -0.7093 2.1283 2.1283"], "static_permittivity_in_r2SCAN_xx_yy_zz": [17.6, 17.6, 17.6], "supercells": {"small": {"atoms": 64, "nearest_image_Å": 11.3}, "main": {"atoms": 216, "nearest_image_Å": 17.0, "matrix": [[3, 6, 3], [3, 0, 3], [3, 0, -3]], "k_point": [0.23, -0.23, -0.25]}, "large": {"atoms": 440, "nearest_image_Å": 23.7}}}, "run_times": ["search of many r²SCAN relaxations, four at a time, in the small cell, 10 runs (64 to 65 atoms): 1,290 to 2,700 s each on 16 vCPUs (AMD EPYC).", "r²SCAN relaxation, in the main cell: 79 s on 32 vCPUs (AMD EPYC).", "r²SCAN relaxation, in the main cell, 26 runs: 6 to 15 s each on one H100.", "HSE06 band edges, in the primitive cell (2 atoms): 10 s on 32 vCPUs (AMD EPYC).", "r²SCAN band edges, in the primitive cell, 2 runs (2 atoms): 6 to 20 s each on 32 vCPUs (AMD EPYC).", "HSE06 relaxation, in the main cell, 7 runs: 16 to 43 s each on one H100.", "r²SCAN single point, in the main cell on 2×2×2 k-points: 239 s on 32 vCPUs (AMD EPYC).", "r²SCAN single point, in the main cell on 2×2×2 k-points, 11 runs: 11 to 21 s each on one H100.", "r²SCAN single point, in the main cell, 4 runs: 5 to 8 s each on one H100.", "r²SCAN relaxation, in the large cell, 4 runs: 14 to 36 s each on one H100."]}